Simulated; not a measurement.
{"formula": "YTi2Al20", "space_group": "Fd-3m", "property": "core-level shift in X-ray photoemission", "of": {"line": "Y 3d", "reference": "yttrium, in space group 194"}, "method": {"name": "r²SCAN without spin–orbit coupling, with a core electron lifted to the Fermi level on one atom in a supercell of 46 atoms, and the valence electrons relaxed (ΔSCF). Our own script subtracts the reference crystal's result", "program": "VASP 6.6.1", "known_error": "In our tests on 43 lines of metals it missed the measured shifts by 0.3 eV on average, and Pd's and Pt's in intermetallics were about 0.6 too high."}, "notes": ["A positive shift is a higher binding energy than the reference's. The initial-state part is from the level's depth in the ground state, and the screening part is positive where the hole is screened less well than in the reference. Satellites, vibrations and surfaces are left out.", "The level's depth is from the crystal's own cell, and the screening part from two runs of the supercell with the same settings, with the hole and without. There the hole's atom is a species of its own, and the others may have softer PAW files.", "The reference was calculated at its measured structure."], "values": {"binding_energy_from_the_fermi_level_eV": 156.29, "binding_energy_shift_eV": 0.49, "initial_state_part_eV": 0.25, "screening_part_eV": 0.24, "counted_from": "the Fermi level", "reference_counted_from": "the Fermi level"}, "structure": {"origin_choice": 2, "cell": {"a": 14.566}, "sites": [["Y", "8a", 0.125, 0.125, 0.125], ["Ti", "16d", 0.5, 0.5, 0.5], ["Al", "16c", 0, 0, 0], ["Al", "48f", 0.4864, 0.125, 0.125], ["Al", "96g", 0.0595, 0.0595, 0.3249]], "relaxed_in": "r²SCAN", "starting_structure": "a guess, made by putting other elements into another crystal's structure, and relaxing or resizing it with learned potentials"}, "ground_state": {"method": "r²SCAN", "program": "our DFT code", "energy_above_hull_meV_per_atom": 2, "magnetic_order": "none"}, "run_times": {"this_property": ["VASP, r²SCAN ground state with its core levels, 2 runs: 54 s (2 atoms, 3,888 k-points) and 5.5 min (46 atoms, 5×5×5 k-mesh) on 16 vCPUs (Intel Xeon).", "VASP, r²SCAN ΔSCF core-level binding energy from a ground state and a core-hole run, 2 runs (3×3×3 k-mesh): 3.2 min (46 atoms) and 9.4 min (36 atoms) on 16 vCPUs (AMD EPYC).", "Together these used 5.1 vCPU-hours.", "Its runs, timed or not, include those on its reference."]}}